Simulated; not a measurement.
{"formula": "Ta3Fe8Pt", "space_group": "R3m", "property": "orbital make-up of the electronic states", "method": {"name": "r²SCAN, with Löwdin's projections of the states", "program": "our DFT code", "known_error": "In our tests on 61 crystals, our DFT code and VASP agreed within 0.05 eV on a centre and 1 point on a share nine times in ten, but another choice of orbitals often changes a share by 10 to 60% of itself, and typically moves a centre by 0.1 eV, or by 0.3 for an early metal's d and 0.7 for a metal's p."}, "notes": ["Our DFT code projects the states on free atoms' orbitals, made orthogonal by Löwdin's method, and our own script averages over energy, so counts and shares are approximate.", "A shell's centre is the mean energy of the middle 80% of its filled states, over all its element's atoms, and its marks are the means around their 10% and 90% points. Its count includes its share of the bonds, so a formally empty shell has one too.", "Energies are from the Fermi level, and states are counted down to −12 eV, or −17 for Ta 5d. A shell may have gaps between its marks, so its centre is a mean and needn't be a level. Weight in a distant band can pull a mark far out, and the centre too.", "Densities of states are of both spins, and are converged to about 5%, except beside narrow peaks and in dips. Those at the Fermi level are averaged over about 0.1 eV, so beside a steep edge they take in its tail.", "The rest of the states lies in shells that aren't named, such as most elements' outer s, or in no orbital, as between the atoms. Most metals' empty p shells aren't projected on, so their neighbours' counts and shares take in part of that weight.", "These states are calculated without spin–orbit coupling, which would split Pt 5d and Ta 5d.", "The remaining notes are on the crystal's structure and ground state.", "r²SCAN puts the magnetic metals Cr, Fe and Co too low in energy beside many of their compounds, so one that has been made can seem unstable, most of all where that element is among its competing phases.", "r²SCAN can give a metal moments that are too large, or that the real one lacks, and can choose the wrong order."], "values": {"filled_shells": {"Ta 5d": {"electrons_per_atom": 4.1, "centre_eV": -2.81, "lower_mark_eV": -5.3, "upper_mark_eV": -0.7}, "Fe 3d": {"electrons_per_atom": 6.8, "centre_eV": -2.68, "lower_mark_eV": -4.8, "upper_mark_eV": -0.9}, "Pt 5d": {"electrons_per_atom": 8.9, "centre_eV": -3.97, "lower_mark_eV": -5.5, "upper_mark_eV": -1.5}}, "states_at_the_fermi_level_per_eV_per_atom": 0.75, "mean_states_per_eV_per_atom_in_ranges_from_the_fermi_level": {"−1.5 to 0 eV": 0.89, "−0.3 to 0 eV": 0.68, "0 to 0.3 eV": 0.92, "0 to 1.5 eV": 0.85}, "shares_at_the_fermi_level_percent": {"Fe 3d": 54, "Ta 5d": 31, "Pt 5d": 5, "the rest": 10}, "states_at_the_fermi_level_per_eV_per_atom_of_its_element": {"Ta 5d": 0.93, "Fe 3d": 0.61, "Pt 5d": 0.42}}, "structure": {"cell": {"a": 4.814, "c": 23.626}, "sites": [["Ta", "3a", 0, 0, 0], ["Ta", "3a", 0, 0, 0.1268], ["Ta", "3a", 0, 0, 0.5074], ["Fe", "3a", 0, 0, 0.3157], ["Fe", "3a", 0, 0, 0.8146], ["Fe", "9b", 0.1651, 0.8349, 0.3988], ["Fe", "9b", 0.1673, 0.8327, 0.8982], ["Pt", "3a", 0, 0, 0.629]], "relaxed_in": "r²SCAN", "starting_structure": "a guess, made by putting other elements into another crystal's structure, and relaxing or resizing it with learned potentials"}, "ground_state": {"method": "r²SCAN", "program": "our DFT code", "energy_above_hull_meV_per_atom": 12, "magnetic_order": "ferrimagnetic"}, "notes_on_the_results": {"notes": ["Within 1.5 eV of the Fermi level the density of states, per eV and atom and averaged over about 0.1 eV, is highest (1.89) at the lower end of that range. Within 1.5 eV of the Fermi level it is lowest (0.51) at −1.00 eV."]}, "run_times": {"this_property": ["Our DFT code, r²SCAN single point with density of states (12 atoms, 9×9×9 k-mesh, 16×16×16 k-mesh for the density of states, spin-polarised): 3.0 min on 16 vCPUs (AMD EPYC)."]}}